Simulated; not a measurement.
{"formula": "Rb2AgInCl6", "space_group": "R-3", "property": "spin–orbit splittings at the band edges", "method": {"name": "r²SCAN with spin–orbit coupling", "program": "dft", "known_error": "In our tests on 11 semiconductors with no atom heavier than tellurium, r²SCAN's split-off energies were typically 5% under the measured ones (in Carrier and Wei, arXiv:cond-mat/0403409), while its gaps are usually too narrow, and its spin splittings have had only one test against measurement (Sakano et al., arXiv:1205.3005)."}, "notes": ["The bands, and so the gap, were made self-consistent with spin–orbit coupling, with no atom moved.", "The crystal has an inversion, which with time reversal keeps every level twofold, so no band's spins are split.", "The remaining notes are on the crystal's structure and ground state.", "r²SCAN+rVV10 puts Cu's and Ag's filled d levels too high, so such a compound's gap is typically 1 to 2 eV too narrow, and can close."], "structure": {"cell": {"a": 7.354, "c": 17.498}, "sites": [["Rb", "6c", 0, 0, 0.2488], ["Ag", "3a", 0, 0, 0], ["In", "3b", 0, 0, 0.5], ["Cl", "18f", 0.0127, 0.4589, 0.2489]], "relaxed_in": "r²SCAN+rVV10", "starting_structure": "a calculated one from the Open Quantum Materials Database"}, "values": {"r²SCAN_gap_without_the_coupling_eV": 1.8, "r²SCAN_gap_with_the_coupling_eV": 1.77, "valence_top_at": "Γ", "conduction_bottom_at": "Γ", "valence_spin_splitting_meV": 0, "valence_spin_splitting_coefficient_α_eV_Å": 0, "conduction_spin_splitting_meV": 0, "conduction_spin_splitting_coefficient_α_eV_Å": 0}, "ground_state": {"method": "r²SCAN+rVV10", "program": "dft", "energy_above_hull_meV_per_atom": 0, "magnetic_order": "none"}, "notes_on_the_results": {"notes": ["Without the coupling, neither edge is a threefold level that lies clear of the other bands, so no split-off energy is given."]}, "run_times": {"this_property": ["r²SCAN single point, 2 runs (10 atoms): 11 s (50 k-points) and 16 s (5×5×5 k-mesh) on 4 vCPUs (Intel Xeon).", "r²SCAN single point with band energies, 2 runs (10 atoms, 50 k-points): 9 s (bands at 3 k-points) and 22 s (bands at 40 k-points) on 4 vCPUs (Intel Xeon).", "r²SCAN+SOC single point with band energies (10 atoms, 50 k-points, with a search for the band edges over many further k-points): 9 s on 16 vCPUs (Intel Xeon).", "Together these used 6.3 vCPU-minutes."]}}